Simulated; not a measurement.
{"formula": "TlAsClF3", "space_group": "P-1", "property": "band gap", "method": {"name": "HSE06, without phonons or spin–orbit coupling, but for the values that name the coupling", "program": "dft"}, "notes": ["HSE06's band edges were sought on its k-mesh, at points where the ground state's bands lie at or near their edges, and where its own levels pointed to a narrower gap. So a place that symmetry doesn't fix is usually taken from those bands, and is only rough.", "The change that spin–orbit coupling makes to the gap is from HSE06 made self-consistent with it.", "In our tests on five halides of Tl or Pb, HSE06's gap with the coupling was 0.4 to 1.0 eV narrower than the measured one.", "Coordinates of k are in the reciprocal axes of the conventional cell."], "structure": {"cell": {"a": 4.559, "b": 7.63, "c": 8.404, "alpha": 112.19, "beta": 100.62, "gamma": 102.23}, "sites": [["Tl", "2i", 0.0497, 0.3417, 0.2162], ["As", "2i", 0.3489, 0.1565, 0.7125], ["Cl", "2i", 0.4112, 0.7477, 0.5696], ["F", "2i", 0.2439, 0.7816, 0.2058], ["F", "2i", 0.3022, 0.1247, 0.9047], ["F", "2i", 0.3714, 0.4105, 0.8098]], "relaxed_in": "r²SCAN", "starting_structure": "a guess, made by putting other elements into another crystal's structure, and relaxing or resizing it with learned potentials"}, "values": {"band_gap_eV": 4.87, "gap_type": "indirect", "valence_top_at": "near k = (0.2, 0.27, 0.18)", "conduction_bottom_at": "zone-boundary point k = (−0.5, 0.5, 0.5)", "least_direct_gap_eV": 5.09, "least_direct_gap_at": "near k = (0.46, −0.51, 0.5)", "band_gap_with_spin_orbit_eV": 4.75, "least_direct_gap_with_spin_orbit_eV": 4.97}, "ground_state": {"method": "r²SCAN", "program": "dft", "energy_above_hull_meV_per_atom": 0, "band_gap_eV": 4.21, "band_gap_with_spin_orbit_eV": 4.09, "magnetic_order": "none"}, "notes_on_the_results": {"on_the_method": {"known_error": "In our tests on ten ionic halides to which it gave 4 to 6 eV, HSE06 was 1.1 to 2.6 eV narrower than the measured band gap."}}, "run_times": {"this_property": ["HSE06 single point with band energies, 2 runs (12 atoms): 13 s (16 k-points, bands at 2 k-points) and 26 s (36 k-points, bands at 9 k-points) on 16 vCPUs (Intel Xeon).", "HSE06+SOC single point with band energies (12 atoms, 16 k-points, bands at 2 k-points): 2.5 min on 16 vCPUs (Intel Xeon).", "Together these used 50 vCPU-minutes."]}}